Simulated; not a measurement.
{"formula": "Rb5BiO4F2", "space_group": "Amm2", "property": "Bader charges", "method": {"name": "r²SCAN+rVV10, with Bader's analysis of the density", "program": "our DFT code", "known_error": "In our tests on over 100 crystals, our DFT code's and VASP's mean charges of an element differed by 0.01 e in the median, and by about 0.3 e at most, in perchlorates, where our DFT code's match a calculation with all the electrons."}, "notes": ["A Bader charge is not an oxidation state: in a salt it's usually smaller, and in an alloy it also counts how the atoms share the space.", "Our own script averages the atoms' charges, and gives any maximum of the density on a bond between two like atoms of a non-metal or metalloid to those atoms.", "The values leave out spin–orbit coupling.", "The remaining notes are on the crystal's structure and ground state.", "The gap in r²SCAN+rVV10 is typically 20 to 30% too narrow, by our tests."], "values": {"mean_charges_e": {"Rb": 0.86, "Bi": 2.28, "O": -1.2, "F": -0.88}, "mean_basin_volumes_Å3": {"Rb": 26.5, "Bi": 18.9, "O": 19.8, "F": 18.6}}, "structure": {"cell": {"a": 8.152, "b": 10.212, "c": 6.613}, "sites": [["Rb", "2a", 0, 0, 0], ["Rb", "8f", 0.2558, 0.1839, 0.4906], ["Bi", "2b", 0.5, 0, -0.0059], ["O", "4c", 0.3011, 0, 0.1715], ["O", "4e", 0.5, 0.1564, 0.8106], ["F", "4d", 0, 0.2149, 0.7539]], "relaxed_in": "r²SCAN+rVV10", "starting_structure": "a calculated one from the Alexandria database"}, "ground_state": {"method": "r²SCAN+rVV10", "program": "our DFT code", "energy_above_hull_meV_per_atom": 48, "magnetic_order": "none"}, "notes_on_the_results": {"notes": ["The basins leave out 3% of the cell, where the density is under 0.001 electrons per bohr³."]}, "run_times": {"this_property": ["Our DFT code, r²SCAN+rVV10 single point with Bader charges (12 atoms, 144 k-points): 63 s on 4 vCPUs (Intel Xeon)."]}}